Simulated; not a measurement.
{"film": "amorphous In–Zn oxide (In:Zn = 2:1)", "defect": "one H in an oxygen vacancy", "method": "Plane-wave PAW DFT in VASP 6.6.1, with the potentials In_d, Ga_d_GW, Zn, O and H, at 450 eV, in a periodic amorphous cell of about 72 metal atoms, made self-consistent at the one k-point (¼, ¼, ¼). Each run begins with a rough one in PBEsol, which in a charged cell gives a BRMIX warning, as it starts from neutral atoms. Every run is a single point at a structure that r²SCAN relaxed in our DFT code, in a cell that a learned potential had quenched. A defect's structure is a minimum from a search about one site. It needn't be the lowest there, nor its charge the stable one. The cell has one defect for about 100 O, and a uniform background cancels any charge. Its O are matched to the perfect film's by the least movement, which also names any vacant site, and a distance from the defect is from the nearest of that site and its H. r²SCAN and LAK are meta-GGAs, and HSE06 is a screened hybrid. A hyperfine coupling, as ESR or ENDOR sees it, is between the cell's one unpaired electron and a nucleus, with the atoms at rest, scalar relativity and no spin–orbit coupling. It has an isotropic (Fermi contact) part and a dipolar one, and its principal values include both. The core's polarisation is included for O, and left out for the metals. The nuclear g-factors are 5.586 for ¹H, −0.758 for ¹⁷O, 1.231 for ¹¹⁵In, 1.344 for ⁶⁹Ga and 0.350 for ⁶⁷Zn, from PySCF's table. An atom's spin is that within its own sphere, so the atoms' spins add up to less than one, and H's small sphere holds only about 37% of a neutral H atom's. The spread is the share of the atoms over which the spin lies, by the participation ratio of their spins' sizes. The pattern's standard deviation is that in field of all the ESR lines together, resolved splittings included, from the couplings of all the cell's In, Ga and H, taken as those isotopes, over all directions, at a g of 2 and in a much greater field. It isn't one line's width, and where one nucleus gives most of it, ESR may see separate lines. In, Ga and Zn count as bonded to O within 2.65, 2.35 and 2.5 Å, and to H within 2.45, 2.2 and 2.25, and H to O within 1.3.", "film's_making": "The film is modelled by 8 cubic, periodic and stoichiometric cells of 168 atoms, with no surface and no hydrogen of their own. A learned potential cooled each from a melt, at 30 K/ps from 1,900 to 700 K, at no pressure. Most compositions were cooled more slowly, but those like this one then tend to crystallise. r²SCAN relaxed the cells to zero pressure, though a cube keeps a shear stress of about 1 GPa, and aged them: it put a vacancy (neutral, and +2) or a proton at each O, or a hydride beside each metal atom, relaxed, undid that and relaxed again, and kept any form that was over 0.04 eV lower with no O–O or metal–metal bond. A wider search can still find lower ones. A sputtered or ALD film isn't made so, and its structure may differ.", "known_errors": "Such a form is almost never the stable one, and many sites have none. Of about 2,100, 99% lay over the mean of the two neighbouring charges in HSE06, and a neutral H atom by 1.7 to 3.2 eV. In eight small radicals in r²SCAN, each element's largest principal values were on average within 3% of those of PySCF with all electrons. In another, whose spin lies in a p orbital of O, r²SCAN's isotropic part there was 50% too large, and HSE06's 4%. At a Zn with spin in its d shell, the core's term that is left out can exceed the isotropic coupling. In six defects' cells in r²SCAN, four k-points moved the largest isotropic coupling by at most 3%, though in three the gap closed, so a larger cell, which wasn't tried, might not hold the electron so. LAK's and HSE06's values are at r²SCAN's structure, and would differ at their own. No second code has repeated a film.", "lab_check": "Against the largest principal values at ten nuclei, of interstitial Zn in ZnSe, H in CaF₂, muonium in MgO and the radicals ZnH, GaO and InO, HSE06's median miss was 5%, with eight within 30%, which passes our bars of 15% and three quarters. r²SCAN's was 5%, and LAK's 6%. But the only Ga and In among them, in GaO and InO, were 46 and 68% too small in HSE06, 30 and 44% in r²SCAN, and 10 and 12% in LAK. We found no measured coupling of a vacancy, or in a film.", "series": "Hyperfine couplings: single H atoms in oxygen vacancies in amorphous In–Zn oxide (In:Zn = 2:1)", "cell": {"name": "cell 7, site 78", "atoms_with_no_defect": "In48 Zn24 O96", "side_Å": 13.01, "film's_density_g/cm³": 6.48}, "charge": "0", "hydrogen_is": "H on metal", "metals_about_the_vacant_site_in_the_perfect_film": "In3", "atoms_within_4_Å_of_the_defect_or_described_below,_by_their_numbers_in_this_cell,_xyz_in_Å": "the vacant site: 2.95 1.75 -1.24; H 167: 0.00 0.00 0.00; In 5: 1.63 0.29 -0.95; Zn 65: -1.06 -1.59 0.58; In 26: 4.27 1.83 -2.79; Zn 60: 0.44 0.89 1.81; In 7: -1.47 1.20 -1.57; O 128: 2.23 -0.06 1.07; O 94: -0.84 -0.56 2.26; O 150: -0.09 2.42 -0.55; O 109: -1.40 -1.74 -1.33; O 117: 0.22 0.46 -2.62; In 32: 1.13 3.73 -1.60; O 95: 4.84 -0.15 -1.89; O 76: 5.43 3.04 -1.35; O 98: -2.76 0.73 -0.03; O 118: 0.45 -2.89 0.74; O 130: 2.00 -1.67 -1.65; O 121: 4.21 3.02 1.28; O 89: 2.98 1.12 -4.30; O 155: 2.84 4.94 -1.66; O 135: -0.91 2.30 2.23; In 22: 3.97 0.88 1.84; O 142: 0.93 3.23 -3.54; In 18: 0.08 -1.61 -3.03; In 28: 4.58 4.65 -0.24; O 105: 1.37 4.32 0.60; In 3: 2.41 -2.18 1.60; O 127: 4.18 3.82 -4.03; In 37: -3.49 -1.05 -0.93; Zn 69: 2.56 3.58 2.18; In 41: 0.77 1.38 -4.51; O 75: 6.00 0.63 1.02; Zn 66: -6.25 1.91 -0.19; O 103: 2.03 1.71 2.99; O 83: -2.83 -0.05 -2.83", "about_this_form": ["A wider search in r²SCAN has since found a lower form at this site and charge.", "In r²SCAN this form's highest filled level lies over the conduction edge or within 0.3 eV of it, so in a larger cell the band may take its electrons."], "electrons": "one more than O²⁻, OH⁻, H⁻ and H₂ need", "spin's_spread": {"r²SCAN": 0.055, "LAK": 0.052, "HSE06": 0.046}, "atom_with_the_most_spin_in_its_sphere": {"r²SCAN": "In 5", "LAK": "In 5", "HSE06": "In 5"}, "nuclei,_which_are_any_H_and_the_atoms_with_the_most_spin_or_contact_density": [{"nucleus": "¹H of atom 167", "neighbours_(and_how_many_O_each_metal_has)": "In at 1.91 Å (3 O), Zn at 1.99 Å (4 O), Zn at 2.07 Å (4 O); nearest O at 2.47 and 2.48 Å", "spin_in_s,_p_and_d": {"r²SCAN": "0.014 0.000 0.000", "LAK": "0.011 0.000 0.000", "HSE06": "0.012 0.000 0.000"}, "isotropic_coupling_MHz": {"r²SCAN": 54.9, "LAK": 40.3, "HSE06": 44.3}, "principal_values_MHz": {"r²SCAN": [53.7, 54.0, 57.0], "LAK": [39.0, 39.4, 42.5], "HSE06": [42.9, 43.3, 46.6]}}, {"nucleus": "¹¹⁵In of atom 5", "neighbours": "O at 2.11, 2.14 and 2.19 Å; H at 1.91 Å; nearest metal Zn at 3.06 Å", "from_the_defect_Å": 1.91, "in_the_perfect_film": "O at 2.05, 2.06, 2.11, 2.17 and 2.19 Å; nearest metal Zn at 3.11 Å", "moved_from_there_Å": 0.14, "spin_in_s,_p_and_d": {"r²SCAN": "0.080 0.087 0.002", "LAK": "0.088 0.094 0.000", "HSE06": "0.093 0.085 0.004"}, "isotropic_coupling_MHz": {"r²SCAN": 2435, "LAK": 2535, "HSE06": 2604}, "principal_values_MHz": {"r²SCAN": [2348, 2350, 2607], "LAK": [2443, 2447, 2716], "HSE06": [2513, 2515, 2782]}}, {"nucleus": "¹⁷O of atom 95", "neighbours_(and_how_many_O_each_metal_has)": "Zn at 2.09 Å (5 O), Zn at 2.14 Å (5 O), In at 2.22 Å (6 O), In at 2.25 Å (5 O)", "from_the_defect_Å": 2.76, "in_the_perfect_film": "Zn at 2.04 Å (5 O), Zn at 2.09 Å (5 O), In at 2.18 Å (6 O), In at 2.31 Å (6 O)", "moved_from_there_Å": 0.17, "spin_in_s,_p_and_d": {"r²SCAN": "0.005 0.049 0.000", "LAK": "0.005 0.053 0.000", "HSE06": "0.005 0.045 0.000"}, "isotropic_coupling_MHz": {"r²SCAN": -39.2, "LAK": -41.5, "HSE06": -40.3}, "principal_values_MHz": {"r²SCAN": [-29.5, -30.0, -58.1], "LAK": [-31.9, -32.2, -60.4], "HSE06": [-31.1, -31.6, -58.3]}}, {"nucleus": "¹¹⁵In of atom 26", "neighbours": "O at 2.10, 2.11, 2.21, 2.25 and 2.35 Å; nearest metal Zn at 3.09 Å", "from_the_defect_Å": 2.03, "in_the_perfect_film": "O at 2.07, 2.12, 2.14, 2.28, 2.31 and 2.38 Å; nearest metal Zn at 3.09 Å", "moved_from_there_Å": 0.03, "spin_in_s,_p_and_d": {"r²SCAN": "0.024 0.020 0.007", "LAK": "0.023 0.021 0.007", "HSE06": "0.027 0.021 0.007"}, "isotropic_coupling_MHz": {"r²SCAN": 708, "LAK": 606, "HSE06": 750}, "principal_values_MHz": {"r²SCAN": [678, 682, 762], "LAK": [575, 578, 665], "HSE06": [719, 722, 809]}}, {"nucleus": "¹⁷O of atom 128", "neighbours_(and_how_many_O_each_metal_has)": "In at 2.12 Å (6 O), In at 2.14 Å (3 O), Zn at 2.15 Å (4 O), In at 2.20 Å (5 O)", "from_the_defect_Å": 2.47, "in_the_perfect_film": "In at 2.11 Å (5 O), Zn at 2.16 Å (5 O), In at 2.16 Å (5 O), In at 2.17 Å (6 O)", "moved_from_there_Å": 0.19, "spin_in_s,_p_and_d": {"r²SCAN": "0.003 0.036 0.000", "LAK": "0.003 0.042 0.000", "HSE06": "0.004 0.037 0.000"}, "isotropic_coupling_MHz": {"r²SCAN": -27.4, "LAK": -31.0, "HSE06": -28.9}, "principal_values_MHz": {"r²SCAN": [-20.2, -20.3, -41.5], "LAK": [-23.5, -23.7, -45.9], "HSE06": [-21.4, -21.6, -43.9]}}, {"nucleus": "¹¹⁵In of atom 32", "neighbours": "O at 2.02, 2.07, 2.10, 2.29 and 2.37 Å; nearest metal Zn at 2.78 Å", "from_the_defect_Å": 2.72, "in_the_perfect_film": "O at 2.02, 2.09, 2.09, 2.17 and 2.30 Å; nearest metal Zn at 2.90 Å", "moved_from_there_Å": 0.63, "spin_in_s,_p_and_d": {"r²SCAN": "-0.002 0.002 0.005", "LAK": "-0.003 0.000 0.005", "HSE06": "-0.001 0.002 0.004"}, "isotropic_coupling_MHz": {"r²SCAN": -48.8, "LAK": -75.4, "HSE06": -36.3}, "principal_values_MHz": {"r²SCAN": [-35.9, -55.0, -55.6], "LAK": [-62.0, -81.9, -82.3], "HSE06": [-21.7, -43.6, -43.7]}}, {"nucleus": "¹¹⁵In of atom 3", "neighbours": "O at 2.09, 2.11, 2.16, 2.20 and 2.25 Å; nearest metal In at 3.20 Å", "from_the_defect_Å": 3.62, "in_the_perfect_film": "O at 2.08, 2.11, 2.16, 2.17 and 2.25 Å; nearest metal In at 3.17 Å", "moved_from_there_Å": 0.07, "spin_in_s,_p_and_d": {"r²SCAN": "0.002 0.001 0.001", "LAK": "0.002 0.001 0.001", "HSE06": "0.002 0.001 0.001"}, "isotropic_coupling_MHz": {"r²SCAN": 57.8, "LAK": 44.3, "HSE06": 52.3}, "principal_values_MHz": {"r²SCAN": [56.0, 56.4, 61.0], "LAK": [42.3, 42.7, 47.8], "HSE06": [50.5, 50.8, 55.7]}}], "ESR_pattern's_standard_deviation_mT": {"whole": {"r²SCAN": 260.8, "LAK": 268.1, "HSE06": 278.6}, "without_the_nucleus_that_adds_most": {"r²SCAN": 73.7, "LAK": 63.3, "HSE06": 77.8}}, "run_times": ["r²SCAN single point with spin, and hyperfine couplings, in VASP (168 atoms): 2,148 s on 16 vCPUs (AMD EPYC).", "LAK single point with spin, and hyperfine couplings, in VASP (168 atoms): 2,405 s on 16 vCPUs (AMD EPYC).", "HSE06 single point with spin, and hyperfine couplings, in VASP (168 atoms): 3,420 s on 32 vCPUs (Intel Xeon)."]}